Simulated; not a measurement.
{"formula": "Y4Te3S", "space_group": "R-3m", "property": "band gap", "method": {"name": "HSE06, without phonons or spin–orbit coupling, but for the values that name the coupling", "program": "dft", "known_error": "In our tests HSE06 closed several narrow gaps, of up to 0.3 eV, and an optical one of 0.75 eV. A zero can also be false where the real crystal has a lower symmetry."}, "notes": ["The calculation keeps the crystal's symmetry, so it could miss a gap that needs orbitals or charges to order, or atoms to pair."], "values": {"band_gap_eV": 0.0, "band_gap_with_spin_orbit_eV": 0.0}, "structure": {"cell": {"a": 4.187, "c": 42.46}, "sites": [["Y", "6c", 0, 0, 0.1349], ["Y", "6c", 0, 0, 0.3755], ["Te", "3a", 0, 0, 0], ["Te", "6c", 0, 0, 0.2456], ["S", "3b", 0, 0, 0.5]], "relaxed_in": "r²SCAN+rVV10", "starting_structure": "a calculated one from the Alexandria database"}, "ground_state": {"method": "r²SCAN+rVV10", "program": "dft", "energy_above_hull_meV_per_atom": 55, "band_gap_eV": 0.0, "band_gap_with_spin_orbit_eV": 0.0, "magnetic_order": "none"}, "notes_on_the_results": {"notes": ["When HSE06 is made self-consistent with spin–orbit coupling, there is still no gap."]}, "run_times": {"this_property": ["HSE06 single point with band energies (8 atoms, 100 k-points, bands at 8 k-points): 27 s on 16 vCPUs (AMD EPYC).", "r²SCAN+SOC single point with band energies (8 atoms, 128 k-points, with a search for the band edges over many further k-points): 13 s on 16 vCPUs (Intel Xeon).", "HSE06+SOC single point with band energies (8 atoms, 100 k-points, bands at 2 k-points): 2.6 min on 32 vCPUs (AMD EPYC).", "r²SCAN single point, 2 runs (8 atoms): 6 s (49 k-points) and 13 s (432 k-points) on 4 vCPUs (AMD EPYC).", "r²SCAN single point with band energies (8 atoms, 256 k-points, bands at 111 k-points): 9 s on 16 vCPUs (Intel Xeon).", "Together these used 97 vCPU-minutes."]}}